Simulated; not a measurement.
{"formula": "La2NiScO6", "space_group": "P2_1/c", "property": "electric field gradients and quadrupole couplings", "method": {"name": "r²SCAN+U (U = 2.4 eV on Ni)", "program": "our DFT code", "known_error": "In our tests on 74 crystals, none a known magnet or with a U, 83 quadrupole couplings lay typically 10% from the measured ones, but small ones can be far off, and in four salts with nearly degenerate d orbitals Fe's Mössbauer splittings were mostly 1.6 to 3 times too large."}, "notes": ["The gradients are for atoms at rest. Vzz is the tensor's principal value of largest size. A coupling is the size of eQVzz/h, for the isotope's tabulated quadrupole moment Q (Stone, IAEA, INDC(NDS)-0833, 2021). A site's number counts its element's sites in the structure's order.", "The gradient at Ni is less sure than the known error says. In our repeats of gradients over 0.3 × 10²¹ V/m² that passed our other checks, our DFT code's and VASP's sizes differed by over a quarter at 17 of 48 sites of Ni and 12 of 44 of Ir, against 4% of all others.", "The gradients are those of the magnetic state, whose order, uneven filling of the orbitals or slight distortion can give a site a gradient or an asymmetry that the structure's symmetry forbids. Where it makes a site's atoms differ, the largest is given. An NQR line leaves out the hyperfine field of that order, which would split it.", "The remaining notes are on the crystal's structure and ground state.", "In our tests on oxides, the gap in r²SCAN with a U missed measured ones by 0.5 eV on average, and was about as often too wide as too narrow.", "r²SCAN+U can choose the wrong magnetic order, or give one to a crystal that really has none."], "caution": "The crystal's structure or ground state is in some doubt; see the notes after the results.", "values": {"sites": {"La": {"Vzz_1e21_V_per_m2": -11.0, "asymmetry": 0.19, "isotope": "139La", "quadrupole_coupling_size_MHz": 54.7, "highest_NQR_line_MHz": 11.7}, "Ni": {"Vzz_1e21_V_per_m2": -5.79, "asymmetry": 0.04, "isotope": "61Ni", "quadrupole_coupling_size_MHz": 22.7, "highest_NQR_line_MHz": 11.4}, "Sc": {"Vzz_1e21_V_per_m2": -2.37, "asymmetry": 0.5, "Vzz_axis": "towards a neighbouring O", "isotope": "45Sc", "quadrupole_coupling_size_MHz": 12.6, "highest_NQR_line_MHz": 2.63}, "O1": {"Vzz_1e21_V_per_m2": 7.05, "asymmetry": 0.24, "isotope": "17O", "quadrupole_coupling_size_MHz": 4.36, "highest_NQR_line_MHz": 1.29}, "O2": {"Vzz_1e21_V_per_m2": 7.17, "asymmetry": 0.29, "isotope": "17O", "quadrupole_coupling_size_MHz": 4.44, "highest_NQR_line_MHz": 1.31}, "O3": {"Vzz_1e21_V_per_m2": -1.88, "asymmetry": 0.79, "isotope": "17O", "quadrupole_coupling_size_MHz": 1.17, "highest_NQR_line_MHz": 0.319}}}, "structure": {"cell": {"a": 5.514, "b": 5.485, "c": 9.755, "beta": 123.05}, "sites": [["La", "4e", 0.2382, 0.0279, 0.7465], ["Ni", "2a", 0, 0, 0], ["Sc", "2d", 0.5, 0, 0.5], ["O", "4e", 0.1654, 0.2297, 0.4575], ["O", "4e", 0.2211, 0.7109, 0.4549], ["O", "4e", 0.3354, 0.0136, 0.2533]], "relaxed_in": "r²SCAN+U (U = 2.4 eV on Ni)", "starting_structure": "a calculated one from the Alexandria database"}, "ground_state": {"method": "r²SCAN+U", "program": "our DFT code", "energy_above_hull_meV_per_atom": 39, "magnetic_order": "antiferromagnetic"}, "notes_on_the_results": {"notes": ["The remaining notes are on the crystal's structure and ground state.", "The electrons with a U may settle in several states, and this is the lowest that a search found in this cell."]}, "run_times": {"this_property": ["Our DFT code, r²SCAN+U single point with electric field gradients (40 atoms, 96 k-points, spin-polarised): 99 s on 16 vCPUs (AMD EPYC)."]}}